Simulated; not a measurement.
{"formula": "Bi2Ge3Te6", "space_group": "R3m", "property": "plasma frequency and Fermi velocity", "method": {"name": "r²SCAN+rVV10", "program": "The DFT code and BoltzTraP2 26.3.1", "known_error": "In our tests on 28 metals, its plasma frequencies missed the measured ones by 13% in the median and were mostly too high, most of all in the magnets Fe and FeSn, at 1.7 and 2.6 times the measured."}, "notes": ["BoltzTraP2 interpolated the bands from 1260 irreducible k-points. The sums over the Fermi surface are at 300 K, without spin–orbit coupling. The plasma frequency is Drude's, unscreened. All electrons are taken to have one mean free path λ, which isn't calculated. Correlations that make electrons heavier are left out.", "The remaining notes are on the crystal's structure and ground state.", "A real form can lie above another if it is made at high pressure or temperature. DFT can also misrank two forms, as r²SCAN puts rutile above anatase, and hcp Co above bcc."], "caution": "Some of these results are doubtful; see the notes after them.", "structure": {"cell": {"a": 4.242, "c": 64.659}, "sites": [["Bi", "3a", 0, 0, 0], ["Bi", "3a", 0, 0, 0.2679], ["Ge", "3a", 0, 0, 0.4504], ["Ge", "3a", 0, 0, 0.5398], ["Ge", "3a", 0, 0, 0.7281], ["Te", "3a", 0, 0, 0.0831], ["Te", "3a", 0, 0, 0.185], ["Te", "3a", 0, 0, 0.3615], ["Te", "3a", 0, 0, 0.6343], ["Te", "3a", 0, 0, 0.8051], ["Te", "3a", 0, 0, 0.9067]], "relaxed_in": "r²SCAN+rVV10", "starting_structure": "a calculated one from the Materials Project"}, "values": {"plasma_frequency_eV": 0.8, "rms_fermi_velocity_1e5_m_per_s": 2.8, "resistivity_times_mean_free_path_1e-16_ohm_m2": 232, "lowest_plasma_frequency_eV": 0.73, "highest_plasma_frequency_eV": 0.83, "resistivity_times_mean_free_path_along_best_axis_1e-16_ohm_m2": 213, "resistivity_times_mean_free_path_along_worst_axis_1e-16_ohm_m2": 280}, "ground_state": {"method": "r²SCAN+rVV10", "program": "dft", "energy_above_hull_meV_per_atom": 58, "magnetic_order": "none"}, "notes_on_the_results": {"notes": ["The plasma frequency is 0.83 eV in the ab plane and 0.73 along c, with a root mean square of 0.80.", "The resistivity times λ is 213 × 10⁻¹⁶ Ω m² in the ab plane and 280 along c, with a harmonic mean of 232.", "These figures aren't quite converged: between the two densest k-meshes that were used, the lowest, the middle and the highest plasma frequency differ by 0.00, 0.06 and 0.06 eV, and their root mean square by 5%.", "A check of the slopes at some points suggests that the interpolation makes the plasma frequency about 6% too low.", "In this method it has few carriers, whose number rests on a slight overlap of the bands, so these figures are only rough.", "The remaining notes are on the crystal's structure and ground state.", "Another structure of this formula, one built by analogy with a form of Ge₃As₂Te₆, in space group R-3m, lies 15 meV per atom below the crystal.", "The ground state's bands, in r²SCAN+rVV10, touch or overlap only slightly, and that functional can close a real gap."]}, "run_times": {"this_property": ["r²SCAN+rVV10 single point with band energies, 9 runs (11 atoms, 169 k-points): from 25 s (bands at 32 k-points) to 13 min (bands at 1,260 k-points) on 16 vCPUs (AMD EPYC), summing to 22 min.", "BoltzTraP2, band interpolation and Boltzmann transport, 5 runs (11 atoms, 4 bands): from 3 s (32 irreducible k-points) to 11 s (1,260 irreducible k-points) on 4 vCPUs (AMD EPYC), summing to 24 s.", "Together these used 6.0 vCPU-hours."]}}